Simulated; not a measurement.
{"formula": "CsAlMo2O8", "space_group": "P-3m1", "property": "infrared spectrum", "method": {"name": "r²SCAN, from the harmonic vibrations at Γ and the Born charges", "program": "dft", "known_error": "In our tests of r²SCAN on 200 measured infrared and Raman lines of 41 crystals, half of the frequencies were within 1.6% and nine in ten within 7%, soft ones worst, but no intensity was compared with a measurement."}, "notes": ["By symmetry, the optical modes are 4A1g + 5Eg, seen in Raman spectra alone; 5A2u + 6Eu, seen in infrared spectra alone; and A1u + A2g, seen in neither.", "Only a few kinds of bond are examined in naming a mode's motion, so it may also stretch others.", "The lines are at their harmonic, transverse frequencies, and a negative one is imaginary. Stability away from Γ wasn't calculated. Intensities are areas, averaged over directions and for a mole of the formula as it's written. A relative one has the largest as 100, and is null where symmetry forbids the line. Brackets give the direction of the field that is absorbed. Only the main shares of the kinetic energy are given.", "The remaining notes are on the crystal's structure and ground state.", "In a wide-gap oxide of Ti, V, Nb, Ta, Mo or W, the gap in r²SCAN is typically 0 to 15% below the measured edge of absorption, by our tests."], "caution": "Some of these results are doubtful; see the notes after them.", "structure": {"cell": {"a": 5.579, "c": 8.07}, "sites": [["Cs", "1a", 0, 0, 0], ["Al", "1b", 0, 0, 0.5], ["Mo", "2d", "1/3", "2/3", 0.2957], ["O", "2d", "1/3", "2/3", 0.0821], ["O", "6i", 0.1584, 0.8416, 0.3629]], "relaxed_in": "r²SCAN", "starting_structure": "a measured one from the Crystallography Open Database"}, "values": {"infrared_active_lines": 11, "strongest_line_cm-1": null, "as_calculated_for_the_unstable_structure": {"strongest_line_cm-1": 877, "its_intensity_km_per_mol": 4221, "total_intensity_km_per_mol": 8973, "highest_polar_longitudinal_frequency_cm-1": 1007, "lines": [{"frequency_cm-1": -37, "symmetry": "A2g", "relative_intensity": null, "raman_active": false, "kinetic_energy": "O 100%"}, {"frequency_cm-1": 38, "symmetry": "Eg", "relative_intensity": null, "raman_active": true, "kinetic_energy": "O 75%, Mo 25%"}, {"frequency_cm-1": 64, "symmetry": "Eu (⊥ c)", "relative_intensity": 0, "raman_active": false, "kinetic_energy": "Cs 72%, Mo 15%"}, {"frequency_cm-1": 79, "symmetry": "A2u (∥ c)", "relative_intensity": 0, "raman_active": false, "kinetic_energy": "Cs 72%"}, {"frequency_cm-1": 160, "symmetry": "Eg", "relative_intensity": null, "raman_active": true, "kinetic_energy": "O 69%, Mo 31%"}, {"frequency_cm-1": 167, "symmetry": "A1g", "relative_intensity": null, "raman_active": true, "kinetic_energy": "Mo 78%, O 22%"}, {"frequency_cm-1": 177, "symmetry": "A1u", "relative_intensity": null, "raman_active": false, "kinetic_energy": "O 100%"}, {"frequency_cm-1": 177, "symmetry": "Eu (⊥ c)", "relative_intensity": 0, "raman_active": false, "kinetic_energy": "O 99%"}, {"frequency_cm-1": 298, "symmetry": "A2u (∥ c)", "relative_intensity": 0, "raman_active": false, "kinetic_energy": "O 54%, Mo 26%, Al 20%"}, {"frequency_cm-1": 302, "symmetry": "Eu (⊥ c)", "relative_intensity": 1, "raman_active": false, "kinetic_energy": "O 90%"}, {"frequency_cm-1": 350, "symmetry": "Eg", "relative_intensity": null, "raman_active": true, "kinetic_energy": "O 76%, Mo 24%"}, {"frequency_cm-1": 354, "symmetry": "Eu (⊥ c)", "relative_intensity": 40, "raman_active": false, "kinetic_energy": "O 63%, Al 28%"}, {"frequency_cm-1": 373, "symmetry": "Eg", "relative_intensity": null, "raman_active": true, "kinetic_energy": "O 100%"}, {"frequency_cm-1": 393, "symmetry": "A1g", "relative_intensity": null, "raman_active": true, "kinetic_energy": "O 97%"}, {"frequency_cm-1": 428, "symmetry": "Eu (⊥ c)", "relative_intensity": 16, "raman_active": false, "kinetic_energy": "Al 55%, O 27%, Mo 17%"}, {"frequency_cm-1": 481, "symmetry": "A2u (∥ c)", "relative_intensity": 17, "raman_active": false, "kinetic_energy": "Al 71%, O 28%"}, {"frequency_cm-1": 815, "symmetry": "Eg", "relative_intensity": null, "raman_active": true, "kinetic_energy": "O 81%, Mo 19%", "motion": "stretches Mo–O"}, {"frequency_cm-1": 877, "symmetry": "Eu (⊥ c)", "relative_intensity": 100, "raman_active": false, "kinetic_energy": "O 83%, Mo 17%", "motion": "stretches Mo–O"}, {"frequency_cm-1": 901, "symmetry": "A2u (∥ c)", "relative_intensity": 34, "raman_active": false, "kinetic_energy": "O 81%, Mo 19%", "motion": "stretches Mo–O"}, {"frequency_cm-1": 960, "symmetry": "A1g", "relative_intensity": null, "raman_active": true, "kinetic_energy": "O 83%, Mo 17%", "motion": "stretches Mo–O"}, {"frequency_cm-1": 995, "symmetry": "A2u (∥ c)", "relative_intensity": 2, "raman_active": false, "kinetic_energy": "O 98%", "motion": "stretches Mo–O"}, {"frequency_cm-1": 1015, "symmetry": "A1g", "relative_intensity": null, "raman_active": true, "kinetic_energy": "O 98%", "motion": "stretches Mo–O"}]}}, "ground_state": {"method": "r²SCAN", "program": "dft", "energy_above_hull_meV_per_atom": 0, "magnetic_order": "none"}, "notes_on_the_results": {"notes": ["No line or strength counts as a value, since the structure is unstable.", "The Born charges, as means over directions and each element's atoms, are 1.34 for Cs, 4.47 for Al, 3.66 for Mo and −1.64 for O. A line's dipole needn't follow from the mean Born charges, since their principal values run from −3.51 to −0.65 for O.", "An imaginary frequency means that in r²SCAN the crystal would distort along that vibration. Moving the atoms along the vibration at 37i cm⁻¹ would lower the space group to P-3."]}, "run_times": {"this_property": ["r²SCAN DFPT Γ-point phonons, permittivity and Born charges with their ground state (12 atoms, 48 k-points, further k-points of its own for the field's response): 22 s on 16 vCPUs (AMD EPYC)."]}}